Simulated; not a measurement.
{"material": "A free film of rock salt (Fm-3m) MgO with (110) faces, 16 layers of cations thick, at its crystal's own lattice, bare", "series": ["A free film of rock salt (Fm-3m) MgO with (110) faces, at its crystal's own lattice, bare. What changes is the thickness.", "A free film of a compound in the phase rock salt (Fm-3m) with (110) faces, 16 layers of cations thick, at its crystal's own lattice, bare. What changes is the compound."], "method": "Plane-wave PAW DFT in VASP 6.6.1, with static nuclei and a 600 eV cutoff, on a neutral periodic film of Mg16O16 with 14 Å of vacuum and a dipole correction. It was cut from the crystal's r²SCAN+rVV10 structure (indexed on a cell of 4.187, 4.187 and 4.187 Å at 90.0°, 90.0° and 90.0°), with a face of 2.961 × 4.187 Å at 90.0°. Energies are on a 5×2 k-mesh that is shifted off Γ. Levels are on a 6×4 one with Γ, which can miss a band's edge, and so are HSE06's energies, as differences from r²SCAN+rVV10's. One-shot HSE06 is HSE06's energy and levels on r²SCAN+rVV10's orbitals, without self-consistency. There is no vibrational energy, substrate or electrode. The learned potential PET-MAD, with an electrostatic term of ours, relaxed 124 arrangements of a face on 1 cut between the layers of cations, with the inside held, and then 10 whole films. With its steps, r²SCAN+rVV10 relaxed 1 structure. No larger cell was searched, and no other phase unless the film fell into it. Every atom was free, with no symmetry. The other functionals' values are single points on that structure and on its crystal's. By our own marks, a film keeps its phase if at most a twentieth of its middle layers' bonds break, as few are new, and as vectors they lie within 0.35 Å of the crystal's on average. A bond that moves by over 1.2 Å counts as broken.", "known_errors": ["r²SCAN+rVV10's bare surface energies, as means over Wulff shapes, against 17 measured on oxides, nearly all by calorimetry on powders: 28% off on average (our mark is 25%), and 7 are too large in size; the changes between them are 79% off (mark 50%), and 37 of 49 go the right way. This missed our marks. The measurements disagree too: monoclinic ZrO2 has 3.45 J/m² by its heat of solution (Radha et al., 2009), and 1.93 by that of adsorbing water (Drazin and Castro, 2015).", "r²SCAN+rVV10's shifts of the outer atoms, against 18 from diffraction on TiO2, Al2O3, MgO and ZnO: 64% off on average (our mark is 40%), and 12 are too large in size; 16 of 18 have the right sign. This missed our marks.", "The crystals' ionisation energies in HSE06, one-shot or self-consistent, against 9 from photoemission on oxides and GaN: 7% off on average (our mark is 10%), and 3 are too large in size; the changes between them are 71% off (mark 50%), and 24 of 27 go the right way. This missed our marks.", "A search with twice the effort, from another seed, found a lower form, by over 0.02 J/m², in 0 of 40 bare films that keep their phase. The largest gain was 0.00 J/m², or 0% of their mean surface energy.", "The records give the forms so found, but a film with no such start may have missed as much.", "In PBEsol, Quantum ESPRESSO's energies for each area differ from VASP's by 1.1% on average, in 82 of our bare films.", "On average over the 12 of our bare MgO films that had both, one-shot HSE06 differs from self-consistent HSE06 by 0.3% in the energy for each area, +0.18 eV (+3.1%) in the ionisation energy and +0.05 eV (+1.3%) in the gap."], "thickness_at_the_crystal's_density_nm": 2.37, "r²SCAN+rVV10_phase": "Of the 48 bonds that its middle has as cut, it has broken 0, and it has made 0 new. As vectors they lie 0.00 Å from the crystal's. The coordination there is 6.0. So it keeps its phase.", "energies": {"about": "The film's energy over that of its crystal, for the area of its two faces, so it's their mean.", "surface_energy_J_per_m2": {"r²SCAN+rVV10": 2.704, "r²SCAN": 2.518, "PBEsol": 2.365, "LDA": 2.549, "one-shot HSE06": 2.41, "spread_as_percent_of_the_main_value": 13}, "the_compound's_usual_phase": "rock salt (Fm-3m)", "the_film's_energy_over_that_phase's_crystal_meV_per_cation": {"r²SCAN+rVV10": 261.5, "r²SCAN": 243.5, "PBEsol": 228.7, "LDA": 246.5, "one-shot HSE06": 233.0}}, "r²SCAN+rVV10_stress": {"about": "The film's stress beyond its crystal's, as the mean of its two faces. It's positive where a face would shrink, and x is along the cell's first axis.", "surface_stress_N_per_m": {"xx": -4.75, "yy": 6.95, "xy": 0.0}}, "levels_eV": {"the_top's_vacuum_over_the_bottom's": {"r²SCAN+rVV10": 0.0, "r²SCAN": 0.0, "PBEsol": 0.0, "LDA": 0.0}, "about_the_edges": "Against the vacuum beside each face. The film's own edges are its last filled and first empty levels, wherever in the film they lie. The crystal's edges are those of the bulk, placed by the mean potential at the middle layers' cations, so they leave out surface states and confinement.", "the_film's_own_edges": {"r²SCAN+rVV10": {"top": {"ionisation_energy": 4.86, "electron_affinity": 2.19}, "bottom": {"ionisation_energy": 4.86, "electron_affinity": 2.19}, "gap": 2.67}, "one-shot HSE06": {"top": {"ionisation_energy": 5.7, "electron_affinity": 2.1}, "bottom": {"ionisation_energy": 5.7, "electron_affinity": 2.1}, "gap": 3.6}}, "the_crystal's_edges": {"r²SCAN+rVV10": {"top": {"ionisation_energy": 5.83, "electron_affinity": 0.08}, "bottom": {"ionisation_energy": 5.83, "electron_affinity": 0.08}, "gap": 5.75}, "one-shot HSE06": {"top": {"ionisation_energy": 6.61, "electron_affinity": 0.01}, "bottom": {"ionisation_energy": 6.61, "electron_affinity": 0.01}, "gap": 6.6}}}, "r²SCAN+rVV10_structure": {"about": "Coordinations are Hoppe's effective ones, with their weighted bond lengths. An anion's charge is Bader's, with its hydrogens'. A face's anions are those down to 1.2 Å under its outer layer of cations.", "space_group_within_0.05_A": "Pmmn", "its_cut_leaves_two_like_faces": true, "the_crystal": {"coordination": 6.0, "bond_A": 2.093, "bader_charge_e": 1.67, "anions": ["1 O on 6 cations at 2.09 Å, -1.67 e"]}, "layers_of_cations_from_the_top": {"coordination": [3.9, 5.9, 6.0, 6.0, 6.0, 6.0, 6.0, 6.0, 6.0, 6.0, 6.0, 6.0, 6.0, 6.0, 5.9, 3.9], "bond_A": [2.038, 2.077, 2.096, 2.092, 2.094, 2.094, 2.094, 2.094, 2.094, 2.094, 2.093, 2.094, 2.092, 2.096, 2.077, 2.038], "bader_charge_e": [1.65, 1.66, 1.67, 1.67, 1.67, 1.67, 1.67, 1.67, 1.67, 1.67, 1.67, 1.67, 1.67, 1.67, 1.66, 1.65]}, "spacings_between_them_A": [1.283, 1.576, 1.446, 1.495, 1.474, 1.484, 1.479, 1.482, 1.479, 1.484, 1.474, 1.495, 1.446, 1.576, 1.283], "their_changes_from_the_crystal's_percent": [-13.3, 6.5, -2.3, 1.0, -0.4, 0.2, -0.1, 0.1, -0.1, 0.2, -0.4, 1.0, -2.3, 6.5, -13.3], "each_face's_anions_and_any_foreign_ones_inside": {"top": ["1 O on 4 cations at 2.06 Å, -1.64 e"], "bottom": ["1 O on 4 cations at 2.06 Å, -1.64 e"]}, "cell_A": [[2.961, 0.0, 0.0], [0.0, 4.187, 0.0], [0.0, 0.0, 36.1]], "fractional_positions": {"O": "0.9995 0.5000 0.8064; 0.4995 0.0000 0.7670; 0.9995 0.5000 0.7254; 0.4996 0.0001 0.6846; 0.9996 0.5001 0.6435; 0.4996 0.0001 0.6025; 0.9996 0.5001 0.5615; 0.4996 0.0001 0.5205; 0.9996 0.5002 0.4795; 0.4996 0.0002 0.4385; 0.9996 0.5002 0.3975; 0.4995 0.0003 0.3565; 0.9995 0.5003 0.3154; 0.4994 0.0003 0.2746; 0.9994 0.5004 0.2330; 0.4994 0.0004 0.1936", "Mg": "0.9995 0.0000 0.8041; 0.4995 0.5000 0.7686; 0.9995 0.0000 0.7249; 0.4996 0.5000 0.6849; 0.9996 0.0001 0.6434; 0.4996 0.5001 0.6026; 0.9996 0.0001 0.5615; 0.4996 0.5001 0.5205; 0.9996 0.0002 0.4795; 0.4996 0.5002 0.4385; 0.9995 0.0002 0.3974; 0.4995 0.5003 0.3566; 0.9995 0.0003 0.3151; 0.4994 0.5003 0.2751; 0.9994 0.0004 0.2314; 0.4994 0.5004 0.1959"}}, "run_times": ["a crystal's r²SCAN+rVV10 relaxation in VASP, with steps from PET-MAD (2 atoms): 89 s on 8 vCPUs (AMD EPYC).", "a search of the faces with the learned potential PET-MAD, 2 runs (32 atoms): 61 to 115 s each on 16 vCPUs (AMD EPYC, Intel Xeon).", "a film's r²SCAN+rVV10 relaxation in VASP, with steps from PET-MAD (32 atoms): 546 s on 16 vCPUs (Intel Xeon).", "a film's single points in VASP, in r²SCAN+rVV10, r²SCAN, PBEsol and the LDA, with Bader's charges by critic2 (32 atoms): 346 s on 16 vCPUs (Intel Xeon).", "a film's one-shot HSE06 single point in VASP, after one in r²SCAN+rVV10 (32 atoms): 570 s on 16 vCPUs (AMD EPYC).", "a crystal's single points in VASP, in r²SCAN+rVV10, r²SCAN, PBEsol and the LDA, with Bader's charges by critic2, 2 runs (2 atoms): 75 to 153 s each on 8 vCPUs (AMD EPYC, Intel Xeon).", "a crystal's one-shot HSE06 single point in VASP, after one in r²SCAN+rVV10, 2 runs (2 atoms): 71 to 81 s each on 8 vCPUs (AMD EPYC)."]}